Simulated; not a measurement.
{"formula": "RbCa(CO3)F", "space_group": "P-62m", "property": "phonon spectrum", "method": {"name": "harmonic phonons by finite displacements in r²SCAN", "program": "The DFT code for the forces and phonopy 4.13 for the interpolation, with our own scripts for the force constants and sums", "known_error": "In our tests of r²SCAN on insulators without moments, the highest optical frequency at Γ, without any longitudinal shift, was typically 1.3% from the measured one (91 crystals) and the entropy at 298 K 1.2% (62), with nine in ten within about 6 and 4%, but one soft polar mode was 30% too low."}, "notes": ["The force constants are from frozen waves at 4 distinct wavevectors, on a superlattice that is at least 8 Å across.", "The LO–TO splitting is from Born charges and ε∞ found by perturbation theory with r²SCAN.", "The optical frequencies at Γ are without the shift of the longitudinal modes.", "On a superlattice under 10 Å across the displacements may be off by 5% or more, since it has few of the long waves on which they rest.", "The sums over the modes are given whether or not the crystal survives to each temperature, and leave out anharmonicity and thermal expansion.", "An instability between the calculated wavevectors could be missed, as could a weak one to a uniform strain.", "The Debye temperature is that of a Debye spectrum with the same mean frequency, and can lie far from the usual one, which rests on the sound waves.", "The dispersion's lines are in the reciprocal axes of the conventional cell, and run from Γ up to the wave that doubles the primitive cell. A point with * is interpolated, which is least sure for the lowest branches, and can make a real mode imaginary. At ζ = 0 the longitudinal modes have their shift for that direction. On a superlattice under 10 Å across, a low mode with * can be off by half or more, as one was in our test of HfVGe.", "The remaining notes are on the crystal's structure and ground state.", "The gap in r²SCAN is typically 20 to 30% too narrow, by our tests."], "values": {"has_imaginary_modes": false, "highest_frequency_cm-1": 1535, "optical_frequencies_at_gamma_cm-1": [59, 65, 65, 78, 78, 79, 79, 79, 88, 88, 95, 104, 110, 110, 113, 115, 120, 120, 124, 126, 139, 139, 165, 169, 169, 185, 185, 192, 192, 226, 226, 237, 255, 260, 260, 273, 273, 282, 292, 411, 411, 411, 701, 701, 712, 712, 722, 722, 847, 847, 856, 1066, 1068, 1136, 1441, 1441, 1483, 1483, 1499, 1499], "highest_longitudinal_frequency_at_gamma_cm-1": 1535, "frequencies_at_zone_boundary_cm-1": {"A": [35, 40, 40, 50, 68, 68, 73, 73, 83, 83, 87, 88, 88, 92, 95, 103, 103, 106, 145, 150, 150, 163, 164, 164, 170, 170, 170, 216, 216, 219, 220, 220, 255, 259, 259, 259, 272, 272, 289, 315, 315, 330, 414, 414, 434, 699, 699, 711, 711, 720, 720, 853, 855, 862, 1066, 1068, 1135, 1434, 1434, 1461, 1461, 1471, 1471], "M": [41, 48, 56, 56, 64, 66, 74, 76, 78, 79, 82, 86, 88, 96, 100, 100, 107, 109, 120, 124, 129, 132, 143, 147, 151, 158, 158, 168, 177, 178, 182, 182, 185, 243, 245, 251, 260, 272, 280, 285, 326, 326, 411, 411, 411, 700, 701, 712, 716, 721, 723, 847, 847, 856, 1067, 1068, 1136, 1447, 1453, 1459, 1517, 1522, 1529], "L": [42, 43, 48, 60, 62, 66, 73, 74, 80, 85, 87, 89, 90, 91, 94, 105, 114, 127, 138, 138, 149, 149, 158, 164, 169, 169, 187, 197, 198, 212, 225, 241, 245, 258, 259, 267, 277, 278, 292, 317, 322, 323, 416, 421, 425, 699, 699, 711, 714, 718, 721, 853, 854, 861, 1067, 1067, 1135, 1440, 1444, 1450, 1465, 1465, 1476]}, "dispersion_cm-1": {"(ζ, 0, 0)": {"ζ = 0": [0, 0, 0, 59, 65, 65, 78, 78, 79, 79, 81, 87, 95, 104, 105, 110, 112, 113, 115, 120, 120, 124, 126, 139, 147, 165, 169, 169, 185, 185, 192, 193, 226, 226, 237, 255, 260, 261, 273, 282, 292, 355, 411, 411, 411, 701, 701, 712, 714, 722, 722, 847, 847, 856, 1066, 1068, 1136, 1441, 1477, 1483, 1498, 1498, 1535], "ζ = 1/4*": [23, 31, 53, 59, 60, 64, 73, 78, 79, 80, 84, 87, 89, 100, 103, 105, 109, 112, 113, 124, 126, 127, 134, 141, 152, 158, 168, 172, 174, 176, 184, 185, 214, 236, 247, 254, 260, 263, 275, 289, 299, 347, 411, 411, 411, 700, 701, 712, 715, 722, 723, 847, 847, 856, 1067, 1068, 1136, 1443, 1465, 1467, 1511, 1512, 1532], "ζ = 1/2": [41, 48, 56, 56, 64, 66, 74, 76, 78, 79, 82, 86, 88, 96, 100, 100, 107, 109, 120, 124, 129, 132, 143, 147, 151, 158, 158, 168, 177, 178, 182, 182, 185, 243, 245, 251, 260, 272, 280, 285, 326, 326, 411, 411, 411, 700, 701, 712, 716, 721, 723, 847, 847, 856, 1067, 1068, 1136, 1447, 1453, 1459, 1517, 1522, 1529]}, "(ζ, ζ, 0)": {"ζ = 0": [0, 0, 0, 59, 65, 65, 78, 78, 79, 79, 81, 87, 95, 104, 105, 110, 112, 113, 115, 120, 120, 124, 126, 139, 147, 165, 169, 169, 185, 185, 192, 193, 226, 226, 237, 255, 260, 261, 273, 282, 292, 355, 411, 411, 411, 701, 701, 712, 714, 722, 722, 847, 847, 856, 1066, 1068, 1136, 1441, 1477, 1483, 1498, 1498, 1535], "ζ = 1/3*": [47, 47, 53, 58, 59, 59, 73, 78, 78, 81, 81, 86, 88, 88, 99, 103, 108, 108, 124, 124, 130, 133, 147, 147, 148, 153, 153, 167, 180, 180, 185, 197, 197, 205, 247, 247, 261, 281, 281, 308, 318, 318, 411, 411, 411, 700, 700, 711, 719, 719, 723, 847, 847, 856, 1067, 1067, 1136, 1448, 1453, 1453, 1523, 1523, 1525], "ζ = 1/2": [41, 48, 56, 56, 64, 66, 74, 76, 78, 79, 82, 86, 88, 96, 100, 100, 107, 109, 120, 124, 129, 132, 143, 147, 151, 158, 158, 168, 177, 178, 182, 182, 185, 243, 245, 251, 260, 272, 280, 285, 326, 326, 411, 411, 411, 700, 701, 712, 716, 721, 723, 847, 847, 856, 1067, 1068, 1136, 1447, 1453, 1459, 1517, 1522, 1529]}, "(0, 0, ζ)": {"ζ = 0": [0, 0, 0, 59, 65, 65, 78, 78, 79, 79, 79, 87, 87, 95, 110, 110, 113, 113, 120, 120, 123, 124, 126, 139, 139, 169, 169, 185, 185, 192, 192, 197, 226, 226, 237, 255, 260, 260, 273, 273, 282, 292, 411, 411, 482, 701, 701, 712, 712, 722, 722, 847, 850, 859, 1066, 1068, 1136, 1441, 1441, 1483, 1483, 1498, 1498], "ζ = 1/4*": [40, 40, 51, 58, 58, 66, 74, 74, 80, 81, 81, 91, 91, 94, 95, 96, 110, 110, 141, 141, 142, 150, 156, 160, 160, 169, 169, 206, 206, 218, 218, 229, 245, 245, 251, 255, 259, 259, 271, 273, 273, 290, 418, 418, 466, 700, 700, 712, 712, 721, 721, 850, 852, 860, 1066, 1068, 1135, 1438, 1438, 1472, 1472, 1484, 1484], "ζ = 1/2": [35, 40, 40, 50, 68, 68, 73, 73, 83, 83, 87, 88, 88, 92, 95, 103, 103, 106, 145, 150, 150, 163, 164, 164, 170, 170, 170, 216, 216, 219, 220, 220, 255, 259, 259, 259, 272, 272, 289, 315, 315, 330, 414, 414, 434, 699, 699, 711, 711, 720, 720, 853, 855, 862, 1066, 1068, 1135, 1434, 1434, 1461, 1461, 1471, 1471]}}, "density_of_states": {"bin_width_cm-1": 100, "percent_of_modes": [23, 24, 18, 2, 5, 0, 2, 7, 5, 0, 3, 2, 0, 0, 8, 2]}, "mean_frequency_cm-1": 424, "mean_frequency_by_element_cm-1": {"Rb": 78, "Ca": 241, "C": 1006, "O": 477, "F": 208}, "debye_temperature_of_the_mean_frequency_K": 813, "widest_gap_cm-1": 298, "branch_groups": [{"branches": 42, "range_cm-1": [0, 355], "kinetic_energy_percent": {"O": 39, "Rb": 21, "Ca": 20, "F": 16}}, {"branches": 3, "range_cm-1": [411, 482], "kinetic_energy_percent": {"F": 79, "Ca": 19}}, {"branches": 2, "range_cm-1": [699, 701], "kinetic_energy_percent": {"O": 89, "C": 10}}, {"branches": 4, "range_cm-1": [711, 723], "kinetic_energy_percent": {"O": 94}}, {"branches": 3, "range_cm-1": [847, 862], "kinetic_energy_percent": {"C": 79, "O": 21}}, {"branches": 2, "range_cm-1": [1066, 1068], "kinetic_energy_percent": {"O": 100}}, {"branches": 1, "range_cm-1": [1135, 1136], "kinetic_energy_percent": {"O": 100}}, {"branches": 6, "range_cm-1": [1434, 1535], "kinetic_energy_percent": {"C": 72, "O": 27}}], "zero_point_energy_meV_per_atom": 78.8, "vibrational_free_energy_meV_per_atom": {"50 K": 78, "100 K": 75, "200 K": 60, "298 K": 38, "600 K": -66, "1000 K": -255}, "vibrational_entropy_J_per_K_mol_atoms": {"50 K": 3.3, "100 K": 9.2, "200 K": 18.7, "298 K": 25.5, "600 K": 39.5, "1000 K": 51.1}, "isochoric_heat_capacity_J_per_K_mol_atoms": {"50 K": 6.0, "100 K": 11.2, "200 K": 15.8, "298 K": 18.1, "600 K": 21.8, "1000 K": 23.6}, "isochoric_specific_heat_at_298_K_J_per_g_K": 0.621, "mean_on_site_force_constant_N_per_m": {"Rb": 35, "Ca": 158, "C": 898, "O": 381, "F": 70}, "rms_displacement_along_one_axis_at_298_K_Å": {"Rb": 0.132, "Ca": 0.09, "C": 0.103, "O": 0.15, "F": 0.182}, "rms_displacement_along_one_axis_at_0_K_Å": {"Rb": 0.052, "Ca": 0.047, "C": 0.056, "O": 0.073, "F": 0.082}, "rms_displacement_by_axis_at_298_K_Å": {"Rb": {"c": 0.12, "perpendicular to c": 0.138}, "Ca": {"c": 0.088, "perpendicular to c": 0.091}, "C": {"c": 0.127, "perpendicular to c": 0.089}, "O": {"c": 0.21, "perpendicular to c": 0.109}, "F": {"c": 0.09, "perpendicular to c": 0.214}}}, "structure": {"cell": {"a": 9.163, "c": 4.433}, "sites": [["Rb", "3f", 0.2812, 0, 0], ["Ca", "3g", 0.6125, 0, 0.5], ["C", "1b", 0, 0, 0.5], ["C", "2d", "1/3", "2/3", 0.5], ["O", "3g", 0.8599, 0, 0.5], ["O", "6k", 0.2054, 0.516, 0.5], ["F", "3f", 0.6157, 0, 0]], "relaxed_in": "r²SCAN", "starting_structure": "a measured one from the Crystallography Open Database"}, "ground_state": {"method": "r²SCAN", "program": "dft", "energy_above_hull_meV_per_atom": 0, "magnetic_order": "none"}, "notes_on_the_results": {"notes": ["The zone's boundary is listed only where a wave doubles the cell. The softest mode there has 46% of its kinetic energy on Rb, 28% on F and 20% on O. F moves furthest."]}, "run_times": {"this_property": ["r²SCAN single point (21 atoms, 72 k-points): 26 s on 4 vCPUs (AMD EPYC).", "r²SCAN single point, 63 runs: from 8 s (21 atoms, 72 k-points) to 37 s (42 atoms, 36 k-points) on 16 vCPUs (AMD EPYC), summing to 24 min.", "r²SCAN DFPT permittivity and Born charges with their ground state (21 atoms, 45 k-points, further k-points of its own for the field's response): 21 s on 16 vCPUs (AMD EPYC).", "phonopy, phonon spectrum and thermal properties from given force constants (21 atoms): 7 s on 4 vCPUs (Intel Xeon).", "phonopy, phonon density of states from given force constants (21 atoms): 3 s on 4 vCPUs (Intel Xeon).", "phonopy, phonon dispersion from given force constants (21 atoms): 2 s on 4 vCPUs (Intel Xeon).", "Together these used 6.5 vCPU-hours."]}}